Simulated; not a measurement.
{"formula": "CsCeCdSe3", "space_group": "Cmcm", "property": "relaxed structure and formation energy", "method": {"name": "r²SCAN+rVV10", "program": "dft", "known_error": "On compounds with a large volume per atom in our tests, it missed measured formation enthalpies by 0.06 eV per atom and volumes by 1.7% on average."}, "notes": ["A learned potential took the relaxation's first steps, and DFT finished it. No distortion of lower symmetry was looked for, except any that an order of spins or orbitals brings, so the crystal may be unstable against one.", "The hull is built from a list of measured and predicted phases of these elements, in the same method. Most of those were relaxed by a learned potential and then loosely by DFT, which in a few left the potential's cell as it was.", "A label such as Se1 counts that element's sites, in the structure's order.", "The formation energy is relative to bcc Cs, fcc Ce, hcp Cd and trigonal Se.", "Our list of phases has no other structure of this formula, so none was compared.", "r²SCAN leaves the 4f electron of trivalent Ce at the Fermi level, which can make an insulator a metal. A partly filled 4f shell has several states in r²SCAN, and a calculation can end in one that is up to 0.1 eV per atom above the lowest.", "Its gap is called direct or indirect in the zone of the magnetic cell, which is twice as large as the crystal's primitive cell and folds its bands.", "r²SCAN+rVV10 can choose the wrong magnetic order, or give one to a crystal that really has none.", "The moment on Ce is the spin alone, without the orbital moment, which opposes the spin and is usually larger."], "caution": "Some of these results are doubtful; see the notes after them.", "structure": {"cell": {"a": 4.396, "b": 15.705, "c": 11.422}, "sites": [["Cs", "4c", 0, 0.2573, 0.25], ["Ce", "4a", 0, 0, 0], ["Cd", "4c", 0, 0.5404, 0.25], ["Se", "4c", 0, 0.9396, 0.25], ["Se", "8f", 0, 0.3761, 0.5527]], "relaxed_in": "r²SCAN+rVV10", "before_relaxation": {"source": "a measured one from the Crystallography Open Database", "space_group": "Cmcm", "cell": {"a": 4.388, "b": 15.758, "c": 11.424}, "sites": [["Cs", "4c", 0, 0.2578, 0.25], ["Ce", "4a", 0, 0, 0], ["Cd", "4c", 0, 0.5401, 0.25], ["Se", "4c", 0, 0.9396, 0.25], ["Se", "8f", 0, 0.3764, 0.5535]]}}, "values": {"formation_energy_eV_per_atom": -1.61, "energy_above_hull_meV_per_atom": 0, "cohesive_energy_eV_per_atom": 4.04, "band_gap_eV": 1.09, "gap_is_direct": true, "least_direct_gap_eV": 1.09, "density_g_per_cm3": 5.24, "volume_Å3_per_atom": 32.86, "magnetic_order": "antiferromagnetic", "kind_of_order_is_decided_in_this_method": true, "net_moment_μB_per_formula_unit": 0.0, "dimensions_of_bonding": 3, "is_polar": false, "nearest_neighbours_Å": {"Cd–Se": 2.61, "Ce–Se": 3.0, "Cs–Se": 3.61}, "neighbours": {"Cs": "8 Se (2 at 3.61, 4 at 3.78 and 2 at 3.93 Å)", "Ce": "6 Se (4 at 3.00 and 2 at 3.01 Å) [CeSe₆ octahedron, angles 86 to 94°]", "Cd": "4 Se (2 at 2.61 and 2 at 2.71 Å) [CdSe₄ tetrahedron, angles 107 to 120°]", "Se1": "2 Cd at 2.71 Å (108° apart), 2 Ce at 3.01 Å and 2 Cs at 3.61 Å", "Se2": "1 Cd at 2.61 Å, 2 Ce at 3.00 Å and 3 Cs (2 at 3.78 and 1 at 3.93 Å)"}, "shortest_distances_of_other_pairs_Å": {"Ce–Cd": 3.66}, "lowest_mixture_of_other_formulas": [{"formula": "CsCeSe2", "space_group": "R-3m", "share_of_atoms": 0.667, "formation_energy_eV_per_atom": -2.023, "structure_is_by_analogy": true}, {"formula": "CdSe", "space_group": "P6_3mc", "share_of_atoms": 0.333, "formation_energy_eV_per_atom": -0.726, "structure_is_from": "the Materials Project"}], "energy_above_that_mixture_meV_per_atom": -19}, "measured": ["Measured at 153 K: a = 4.388 Å, b = 15.758 Å and c = 11.424 Å (Mitchell et al., Inorganic Chemistry, 2003; COD 4313789). The relaxed volume is 0.2% smaller. In the measured cell, the relaxed fractional coordinates put every atom within 0.01 Å of its measured place.", "Measured: band gap 2.4 eV (orthorhombic).", "Measured: density 5.233 g/cm³ (orthorhombic, 153 K, calculated from X-ray cell).", "Measured: volume 32.91 Å³/atom (153 K, diffraction)."], "notes_on_the_results": {"notes": ["Through its 6 Se, Ce shares edges with 2 Ce and 4 Cd, and corners with 2 Ce (Ce–Se–Ce 143°). Through its 4 Se, Cd shares edges with 4 Ce, and corners with 2 Cd (Cd–Se–Cd 108°). That count leaves out Cs.", "The relaxed crystal is itself among the listed phases, one from the Materials Project, and the Materials Project or the COD lists a sample in its space group.", "Beside the open 4f shell of trivalent Ce, the gap in r²SCAN+rVV10 usually opens at the 4f levels, and one of this size was typically a third of HSE06's in our tests."]}, "run_times": {"relaxation_and_ground_state": ["r²SCAN+rVV10 single point, 2 runs (12 atoms): 67 s (81 k-points, light settings) and 2.2 min (24 k-points, spin-polarised) on 4 vCPUs.", "r²SCAN+rVV10 single point, 15 runs (spin-polarised): from 25 s (12 atoms, 81 k-points, light settings) to 1.8 min (12 atoms, 120 k-points) on 16 vCPUs, summing to 15 min.", "r²SCAN+rVV10 relaxation (12 atoms, 81 k-points, spin-polarised, 6 steps): 1.9 min on 16 vCPUs (AMD EPYC).", "r²SCAN+rVV10 single point with band energies, 2 runs (24 atoms, 72 k-points, spin-polarised): 2.8 min (bands at 62 k-points) and 3.0 min (bands at 21 k-points) on 16 vCPUs (AMD EPYC).", "Together these used 6.1 vCPU-hours."]}}